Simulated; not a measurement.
{"formula": "Al4CO4", "space_group": "Cmc2_1", "property": "point defect", "of": {"defect": "Al vacancy", "site": ["Al", "8b", 0.2288, 0.3359, 0.7904]}, "method": {"name": "r²SCAN supercell at one k-point, searched from several starting structures in PBEsol, corrected for its size, and set against HSE06's band edges", "program": "VASP 6.6.1, with our DFT code for the band edges and the permittivity, and pydefect 0.10.1 for the correction", "known_error": "This sort of defect wasn't checked systematically, but donors' levels deeper than 0.1 eV were 0.4 eV from measured ones on average, and anion vacancies' 0.6 eV; formation energies were 0.5 eV off for Schottky and Frenkel pairs, nearly all in halides, and a like calculation of neutral oxygen vacancies was 0.8 eV off."}, "notes": ["O₂ is taken as no richer than at 1000 K and 1 bar, and all else is at 0 K.", "The remaining notes are on the crystal's structure and ground state.", "The gap in r²SCAN is typically 20 to 30% too narrow, by our tests."], "caution": "Some of these results are doubtful; see the notes after them.", "values": {"host_band_gap_eV": 5.18, "stable_charges": [3, 2, 1, -1, -2], "further_charges_may_be_stable": true, "transition_levels": [{"charges": "+3/+2", "above_valence_band_eV": 0.72, "below_conduction_band_eV": 4.46}, {"charges": "+2/+1", "above_valence_band_eV": 1.17, "below_conduction_band_eV": 4.02}, {"charges": "+1/-1", "above_valence_band_eV": 2.23, "below_conduction_band_eV": 2.96}, {"charges": "-1/-2", "above_valence_band_eV": 2.35, "below_conduction_band_eV": 2.83}], "formation_energy_with_fermi_level_at_valence_band_top_eV": {"+3": 4.72, "+2": 5.45, "+1": 6.61, "0": 9.25, "-1": 11.07, "-2": 13.43, "-3": 18.65}, "formation_energy_with_fermi_level_in_mid_gap_eV": 8.24, "growth_for_these_energies": {"favours_the_defect": "most", "chemical_potentials_from_elements_at_0_K_eV": {"Al": -0.4}, "in_equilibrium_with": ["elemental C", "solid Al₂O₃ from the Materials Project"]}, "opposite_growth": {"chemical_potentials_from_elements_at_0_K_eV": {"Al": 0.0}, "in_equilibrium_with": ["elemental Al"], "adds_to_formation_energy_eV": 0.4}, "unpaired_electrons": {"+3": 0, "+2": 1, "+1": 0, "-1": null, "-2": 1}, "capture_of_a_carrier": {"charge_before": 0, "captures": "hole", "zero_phonon_line_eV": 2.64, "relaxation_energy_eV": 1.46, "mean_phonon_energy_meV": 79, "huang_rhys_factor": 18.5, "classical_barrier_to_nonradiative_capture_eV": 0.24, "emission_peak_if_radiative_eV": 1.18, "emission_width_at_300_K_eV": 0.84}}, "structure": {"cell": {"a": 5.738, "b": 8.539, "c": 9.095}, "sites": [["Al", "4a", 0, 0.0619, 0], ["Al", "4a", 0, 0.3986, 0.0804], ["Al", "8b", 0.2288, 0.3359, 0.7904], ["C", "4a", 0, 0.1952, 0.1747], ["O", "4a", 0, 0.1952, 0.8448], ["O", "4a", 0, 0.4418, 0.7008], ["O", "8b", 0.2449, 0.0652, 0.4661]], "relaxed_in": "r²SCAN", "starting_structure": "a measured one from the Crystallography Open Database"}, "ground_state": {"method": "r²SCAN", "program": "our DFT code", "energy_above_hull_meV_per_atom": 0, "magnetic_order": "none"}, "notes_on_the_results": {"notes": ["Charges from +3 to −3 were calculated, in a supercell of 72 atoms whose images lie 10.3 Å apart. There, at one mean-value k-point, away from Γ, VASP relaxed 65 defect structures with PBEsol, and then, with r²SCAN, the best at each charge that the defect held. A relaxation stops, often at its first step in the second functional, once it is predicted to gain under 4 meV more in the first or 8 meV in the second, and that gain is counted. One that runs out of steps may have up to 50 meV left. The size correction (after Kumagai and Oba) uses a static permittivity of 5.7 to 6.3 by axis. Of three sites it is on the one that is lowest at a charge of −3, by 0.78 and 0.92 eV in PBEsol. Its other charges were started only there, and on another site its levels may differ.", "Aligned by the mean electrostatic potential, HSE06's valence-band top lies 0.62 eV below r²SCAN's, and its conduction-band bottom 0.22 eV above r²SCAN's, whose gap is 4.35 eV with the supercell's settings. Unless it is said below, a deep level stays put while those edges move, so its depth changes by that edge's shift.", "The level (+1/−1) takes more than one electron at once (negative U), and there the charge 0 lies 0.41 eV higher.", "At a charge of −2, with one unpaired electron and 82% of the atoms' spin on one C, its 3 nearest O (at first 1.79 to 1.85 Å away) move by up to 0.5 Å outwards, and its nearest C (at first 1.90 Å away) moves about 0.25 Å outwards. At a charge of −1, its 3 nearest O (at first 1.79 to 1.85 Å away) move by up to 0.4 Å outwards and 0.1 Å inwards, and its nearest C (at first 1.90 Å away) moves about 0.25 Å outwards. At a charge of +1, one O atom nearby moves 2.5 Å, into the empty site, and then has 1 C at 1.29 Å. At a charge of +2, with one unpaired electron and 64% of the atoms' spin on one C, one C atom nearby moves 2.4 Å, into the empty site, and then has 3 O at 1.40 Å. At a charge of +3, one O atom nearby moves 3.0 Å, into the empty site, and then has 1 C at 1.36 Å, and 3 atoms have between them formed 2 C–O bonds of 1.29 to 1.36 Å.", "At a charge of 0 the defect can capture a hole from the valence-band top, which frees 2.64 eV. The atoms then move, by 2.9 amu^½ Å in mass-weighted distance, and give 1.46 eV to phonons, so the emission peaks at 1.18 eV. Of that relaxation, 0.32 eV is the correction for the cell's size, mostly for the ions' polarisation beyond it. The motion and its forces are only those within the cell. By the forces that set off that motion, the phonons' mean energy is 79 meV, and so the Huang–Rhys factor is 19. That makes the band 0.80 eV wide at half its height in the cold, and 0.84 eV at 300 K. The two states' parabolas cross 0.24 eV up, which is the classical barrier to capture without light. Any error in HSE06's gap passes into these energies. This capture is at the level (+1/0), 2.64 eV above the valence-band top and 2.55 eV below the conduction-band bottom. That isn't among the levels above, since the state at a charge of 0 misses being stable by 0.41 eV where it comes nearest. In that state, with one unpaired electron and 89% of the atoms' spin on one C and one O, one O atom nearby moves 2.0 Å, into the empty site, and then has 1 C at 1.40 Å. Stiff modes rule the phonons' mean energy, so the Huang–Rhys factor is a lower bound. The hole is taken from its band's edge, though by this method it first traps itself in this crystal, by 0.84 eV, which would lower the zero-phonon line by as much. In our tests in GaN, this method's emission peaks were 0.15 to 0.9 eV too low.", "At a charge of −1 or above, the vacancy's holes can bond the anions around it in many ways. So further starting structures brought those anions together, or moved one towards the empty site. The most promising new structures, if any, were also relaxed in r²SCAN, and count where it finds them clearly lower. A still lower one isn't ruled out. The spin isn't settled, since with two unpaired electrons the charge of −1 lies only about 0.03 eV higher than with none.", "With the Fermi level at the valence-band top, C on Al's site and a distant vacancy of C together cost 1.0 eV less, so there this vacancy may turn into such a pair.", "The size correction reaches 3.7 eV, so the energy at a charge of +3, −2 and −3 is less sure. By this method, the last hole at a charge of +3 is bound hardly more deeply, if at all, than one that traps itself in the perfect crystal, which gains 0.84 eV with its self-interaction avoided. So it may belong or pass to the host, and that charge may not be stable. Each charge's spin was chosen at a k-point that splits degenerate levels, and in PBEsol unless another came close there, so a higher one may be the true one. At a charge of +2 it has in effect become C on Al's site beside a vacancy of C. No barrier to that change was calculated, so a plain vacancy may persist, with other levels. Only the nearest neighbours are listed, so longer bonds may be left out. HSE06 often makes so wide a gap too narrow, by a few tenths of an eV or, in the widest, by over 2 eV, so levels may lie further from one edge or both than is given, and one just inside the true gap may be missed. The edges' error also passes into the formation energies of charged states, and of those with a shallow or localised carrier."]}, "run_times": {"this_property": ["Our DFT code, r²SCAN single point (18 atoms, 48 k-points): 21 s on 4 vCPUs (Intel Xeon).", "Our DFT code, HSE06 single point with band energies (18 atoms, 32 k-points, bands at 2 k-points): 55 s on 16 vCPUs (Intel Xeon).", "Our DFT code, r²SCAN single point with band energies (18 atoms, 108 k-points, bands at 4 k-points): 9 s on 4 vCPUs (AMD EPYC).", "Our DFT code, r²SCAN DFPT Γ-point phonons, permittivity and Born charges with their ground state (18 atoms, 48 k-points, further k-points of its own for the field's response): 18 s on 16 vCPUs (AMD EPYC).", "pydefect, finite-size charge corrections, 72 runs: 2 to 3 s each on 4 vCPUs, summing to 2.6 min.", "Its runs, timed or not, include those on the perfect crystal, and any on an element, but not those behind its hull of competing phases."]}}